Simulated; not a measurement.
{"formula": "CeSc3(BO3)4", "space_group": "R32", "property": "surface energy and band edges", "of": {"face": "(0 1 -1 2)", "termination": "half a plane of O, with ScB at 0.50 Å, half a plane of O at 0.59 Å and O at 0.89 Å beneath it as cut"}, "method": {"name": "r²SCAN+U (U = 1 eV on Ce) on a slab, with HSE06 for the band edges that are marked so", "program": "dft", "known_error": "Magnets with a gap are untested, and on ten faces of other crystals ionisation energies were on average 0.8 eV too low in r²SCAN and 0.4 eV off in HSE06, and up to 1.7 and 1.1 too low. No slab in those tests had a U."}, "notes": ["The slab was started in the crystal's magnetic order, and no other was tried at the face.", "The moments are sizes, for each element's outermost atoms, however deep those lie. Each is within a sphere whose radius is about 0.4 of its atom's shortest bond, so a change in that bond at the face changes the value by that alone.", "The cut isn't flat, but goes round some atoms.", "The cut breaks 9.8 Sc–O (2.06 to 2.13 Å) and 3.3 Ce–O (2.46 Å) bonds per nm², for the two new faces together.", "The slab is bare and stoichiometric. A learned potential (PET-OMat) chose its cut and starting positions, from which r²SCAN+U relaxed it, with its middle held. A reconstruction may have been missed.", "The remaining notes are on the crystal's structure and ground state.", "In our tests on UO₂, CeO₂ and CeF₃, the gap in r²SCAN+U was about 1 to 3 eV too narrow (against the measured gaps in Chen and Kaltsoyannis, J. Phys. Chem. C 126, 11426, 2022; Lukens et al., Chemical Science, 2023; and Itoh et al., Journal of Luminescence, 2009).", "r²SCAN+U can choose the wrong magnetic order, or give one to a crystal that really has none."], "caution": "Some of these results are doubtful; see the notes after them.", "values": {"surface_energy_J_per_m2": 1.15, "ionisation_energy_eV": 4.6, "electron_affinity_eV": 2.55, "ionisation_energy_hse06_eV": 5.87, "electron_affinity_hse06_eV": 1.09, "gap_at_face_eV": 2.06, "tensile_surface_stress_averaged_over_directions_N_per_m": 1.1, "outer_atoms_move_out_from_slab_middle_A": {"O": -0.35}, "moment_within_spheres_of_topmost_atoms_μB": {"Ce": 0.93}, "their_moment_within_spheres_in_the_crystal_μB": {"Ce": 0.96}}, "structure": {"cell": {"a": 9.818, "c": 7.959}, "sites": [["Ce", "3a", 0, 0, 0], ["Sc", "9d", 0.4515, 0, 0], ["B", "3b", 0, 0, 0.5], ["B", "9e", 0.5503, 0, 0.5], ["O", "9e", 0.1404, 0, 0.5], ["O", "9e", 0.4101, 0, 0.5], ["O", "18f", 0.0206, 0.8082, 0.1812]], "relaxed_in": "r²SCAN+U (U = 1 eV on Ce)", "starting_structure": "a measured one from the Crystallography Open Database", "slab": {"atoms": 100, "thickness_A": 18.0, "surface_cell": {"a": 6.26, "b": 9.82, "gamma": 90.0}}}, "ground_state": {"method": "r²SCAN+U", "program": "dft", "energy_above_hull_meV_per_atom": 0, "magnetic_order": "ferromagnetic", "kind_of_order_is_decided_in_this_method": false}, "notes_on_the_results": {"notes": ["In HSE06 the crystal and the slab may have their open shells in different states, so its band edges are less sure.", "The surface stress isn't converged with thickness: a thinner slab gives 0.9 N/m.", "In the slab's middle, the orbitals that have a U started from the crystal's own filling. Near its faces they went on from a thinner slab's, which had started from that too. The free atoms were slightly shaken. Some or all of the outer Ce ions ended in another filling than the crystal's. The outer ions' other fillings weren't searched, and one may lie lower.", "The remaining notes are on the crystal's structure and ground state.", "Learned potentials relaxed some other structures of this formula and put them higher, and DFT didn't calculate them, so one may still be lower.", "The magnetic order is undecided, since the lowest states are too close to rank with confidence."]}, "run_times": {"this_property": ["The learned potential PET-OMat, first guess at the structure, which DFT may not use (20 atoms): 9 s on 4 vCPUs (Intel Xeon).", "The learned potential PET-OMat, screening and relaxations of candidate slabs, 5 runs: from 12 s (at most 96 atoms) to 17 min (at most 200 atoms, 6 faces) on 16 vCPUs (AMD EPYC), summing to 33 min.", "r²SCAN+U single point, 9 runs (spin-polarised, cell with vacuum): from 21 s (40 atoms, 4 k-points) to 18 min (100 atoms, 8 k-points) on 16 vCPUs, summing to 70 min.", "r²SCAN+U single point, 3 runs (20 atoms, spin-polarised): from 2.1 min (80 k-points) to 3.6 min (88 k-points) on 4 vCPUs (Intel Xeon), summing to 8.7 min.", "r²SCAN+U single point, 3 runs (160 atoms, 8 k-points, spin-polarised, cell with vacuum): 23 to 91 min each on 32 vCPUs (Intel Xeon), summing to 3.2 h.", "r²SCAN+U relaxation in a fixed cell, 8 runs (spin-polarised): from 2.8 min (20 atoms, 80 k-points, 5 steps) to 1.7 h (100 atoms, 6 k-points, cell with vacuum, 10 steps) on 16 vCPUs, summing to 3.4 h.", "r²SCAN+U relaxation in a fixed cell, 2 runs (6 k-points, spin-polarised, cell with vacuum, 9 steps): 95 min (160 atoms) and 3.1 h (100 atoms) on 32 vCPUs (Intel Xeon).", "r²SCAN+U single point with band energies (60 atoms, 16 k-points, bands at 20 k-points, spin-polarised, cell with vacuum): 8.4 min on 16 vCPUs (Intel Xeon).", "r²SCAN+U single point with band energies (20 atoms, 54 k-points, bands at 1 k-point, spin-polarised): 69 s on 4 vCPUs (Intel Xeon).", "r²SCAN+U single point with band energies (100 atoms, 12 k-points, bands at 17 k-points, spin-polarised, cell with vacuum): 15 min on 32 vCPUs (Intel Xeon).", "HSE06 single point, 3 runs (spin-polarised): from 2.5 min (20 atoms, 54 k-points) to 2.8 h (60 atoms, 4 k-points, cell with vacuum) on 16 vCPUs (Intel Xeon), summing to 3.2 h.", "r²SCAN+U relaxation in a fixed cell, with its SCF unconverged (100 atoms, 6 k-points, spin-polarised, cell with vacuum): 25 min on 16 vCPUs (AMD EPYC).", "r²SCAN+U relaxation in a fixed cell, with its SCF unconverged, 2 runs (160 atoms, 6 k-points, spin-polarised, cell with vacuum, 8 steps): 1.8 to 2.6 h each on 32 vCPUs (Intel Xeon).", "r²SCAN+U single point with band energies, out of memory (160 atoms, 8 k-points, bands at 17 k-points, spin-polarised, cell with vacuum): 15 min on 32 vCPUs (Intel Xeon).", "r²SCAN+U relaxation in a fixed cell, out of memory (160 atoms, 6 k-points, spin-polarised, cell with vacuum): 11 s on 32 vCPUs (Intel Xeon).", "Together these used 550 vCPU-hours.", "These runs were for 4 cuts of its faces together."]}}